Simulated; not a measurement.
{"formula": "Gd2BiAuO6", "space_group": "P-1", "property": "magnetic ground state among collinear orders", "method": {"name": "r²SCAN", "program": "dft", "known_error": "On compounds whose moments are Gd's in our tests, it told rightly whether a magnet has a net moment or is an antiferromagnet in 74 of 88, and gave a net moment to 14 of the 68 antiferromagnets. Its competing phases and elements may have used any of our builds. Put on one zero, their energies agreed within 0.13 meV per atom in nine of ten, but about one magnetic run in fifty ended in another state."}, "notes": ["The moments are spins alone, and a site's is that within a sphere whose radius is about 0.4 of its atom's shortest bond.", "The values with spin–orbit coupling rest on a further run, with no atom moved and the spins started along c. All the others leave it out."], "caution": "Some of these results are doubtful; see the notes after them.", "structure": {"cell": {"a": 3.69, "b": 5.631, "c": 7.133, "alpha": 89.87, "beta": 103.03, "gamma": 91.55}, "sites": [["Gd", "2i", 0.389, 0.4716, 0.732], ["Bi", "1a", 0, 0, 0], ["Au", "1b", 0, 0, 0.5], ["O", "2i", 0.1295, 0.7948, 0.297], ["O", "2i", 0.1585, 0.3088, 0.3917], ["O", "2i", 0.477, 0.7359, 0.9755]], "relaxed_in": "r²SCAN", "starting_structure": "a calculated one, made by putting other elements into a structure from the Materials Project or the Crystallography Open Database and relaxing it with the learned potential PET-OMat"}, "values": {"magnetic_order": "antiferromagnetic", "kind_of_order_is_decided_in_this_method": true, "net_moment_μB_per_formula_unit": 0.0, "site_moments_μB": {"Gd": [6.84, -6.84]}, "with_spin_orbit": {"sizes_of_spin_moments_μB": {"Gd": 6.81}}, "without_it_on_the_same_k_points": {"sizes_of_spin_moments_μB": {"Gd": 6.84}}, "list_of_orders": [{"order": "the ground state's order (spins opposed in all of the Gd–Gd pairs at 3.60 Å, all at 3.69 Å and none at 5.63 Å)", "energy_meV_per_magnetic_atom": -2.0}, {"order": "spins opposed in all of the Gd–Gd pairs at 3.60 Å, all at 3.69 Å and all at 5.63 Å", "energy_meV_per_magnetic_atom": -1.9}, {"order": "spins opposed in none of the Gd–Gd pairs at 3.60 Å, all at 3.69 Å and all at 5.63 Å", "energy_meV_per_magnetic_atom": -1.9}, {"order": "spins opposed in none of the Gd–Gd pairs at 3.60 Å, all at 3.69 Å and none at 5.63 Å", "energy_meV_per_magnetic_atom": -1.8}, {"order": "parallel spins", "energy_meV_per_magnetic_atom": 0}]}, "ground_state": {"method": "r²SCAN", "program": "dft", "energy_above_hull_meV_per_atom": 35}, "notes_on_the_results": {"notes": ["By their coarse meshes of k-points, the list's energies can be several meV off.", "Spins are opposed in all of the Gd–Gd pairs at 3.60 Å and in all at 3.69 Å. The spins form alternating (1 0 −2) layers, 2.8 Å apart.", "This is the lowest state found from 16 collinear starts. The list's distances and energies, per Gd, are from rougher runs with fewer k-points, on the structure relaxed from parallel spins. With the full k-points, and relaxed only where that promised a gain, this state lies 2.0 meV per Gd below parallel spins. Relaxing this order promised next to no gain, so its structure is the one to which the parallel start relaxed. The list leaves out further states, from −1.8 up.", "At its size, the gap in r²SCAN is typically 20 to 40% too narrow, by our tests, and can be under half the real one."]}}